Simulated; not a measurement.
{"formula": "HoCuS2", "space_group": "Pnma", "property": "lattice thermal conductivity", "of": {"temperature_K": 600}, "method": {"name": "the phonons' Boltzmann equation with three-phonon, four-phonon and isotope scattering, and wave-like tunnelling between branches, on forces from r²SCAN", "program": "Our DFT code, phono3py 4.13 and FourPhonon 1.3, with our own scripts for the force constants", "known_error": "In our tests near 300 K, some in PBEsol, crystals that were too anharmonic for this method or had imaginary modes came out at 0.3 to 4 times the measured value."}, "notes": ["An element's sites are numbered in the order in which the structure lists them.", "Wavevectors q are in the reciprocal axes of the conventional cell.", "Our tests of these vibrations against measurement had no crystal with a partly filled 4f shell in the core.", "The remaining notes are on the crystal's structure and ground state.", "Ho is calculated as trivalent, with its 4f electrons held in the core, so their moment and levels are left out. Its PAW file is pslibrary's, regenerated with an added f projector that was set by agreement with VASP.", "r²SCAN puts Cu's and Ag's filled d levels too high, so such a compound's gap is typically 0.6 to 1.1 eV too narrow, and can close."], "caution": "Some of these results are doubtful; see the notes after them.", "values": {"conductivity_W_per_m_K": null}, "structure": {"cell": {"a": 13.345, "b": 3.925, "c": 6.225}, "sites": [["Ho", "4c", 0.1342, 0.25, 0.0009], ["Cu", "4c", 0.4562, 0.25, 0.1225], ["S", "4c", 0.2965, 0.25, 0.258], ["S", "4c", 0.4606, 0.25, 0.7452]], "relaxed_in": "r²SCAN", "starting_structure": "a measured one from the Crystallography Open Database"}, "ground_state": {"method": "r²SCAN", "program": "our DFT code", "energy_above_hull_meV_per_atom": 0, "magnetic_order_without_4f_moments": "none"}, "notes_on_the_results": {"notes": ["The conductivity isn't settled, since in displacements as large as thermal motion's at 600 K the cubic forces are 31.2% of the harmonic ones, and we trust force constants of the lattice at rest only up to 30%. The fitted force constants give no imaginary phonon.", "Its phonons' widths are on average 12.9% of their frequencies, where we trust this perturbation theory only up to 8%. Without four-phonon scattering, whose calculated rates are unsure once they are so high, the mean width would be 6.1%. The solution itself came to 1.06 W/(m K), as a mean over directions. That and the figures below may be far off, and count as no values. In our tests, crystals that were too anharmonic mostly came out at 0.4 to 0.9 times their measured conductivities, but CuI at 4 times. The force constants were fitted to the forces in 86 randomly displaced supercells, with Born charges found by perturbation theory in our DFT code with r²SCAN.", "By direction, the solution came to 1.02 W/(m K) along a, 1.23 along b and 0.91 along c.", "The heat capacity is 1.99 MJ/(m³ K). In displacements as large as classical thermal motion's, the cubic forces are 31% of the harmonic ones. The strongest bonds set that figure, which says little of a loosely held atom. Over all the modes, most of which carry little heat, the phonons' widths are on average 12.9% of their frequencies, and would be 6.1% without four-phonon scattering. Four-phonon collisions make 26% of the scattering of those that carry the heat.", "Half of the heat is carried by phonons below 36 cm⁻¹, and nine tenths below 81, in a spectrum that reaches 370 and whose widest gap runs from 149 to 195. Half is carried by free paths of over 19 nm, in modes that hold 0.43% of the heat capacity. Half is carried by phonons that are faster than 2.2 km/s, and half by those that live longer than 7.8 ps. These medians follow whichever modes still carry the heat, so more scattering can raise them.", "By frequency, in steps of 20 cm⁻¹ from zero, the shares of the heat are 15, 46, 23, 7, 1, 2, 2 and 0%, with 5% above 160. By branch, counted from the lowest at each wavevector, the first 6 carry 20, 28, 21, 10, 7 and 2%, and the other 42 together 12%.", "These are the 8 modes with the largest shares of the heat on this mesh of 585 wavevectors, each with its number of equivalent wavevectors, its frequency, speed and lifetime, and their joint share: branch 3 at q = (1/5, 0, 0), ×2, 22 cm⁻¹, 4.3 km/s, 31 ps, 4.5%; branch 1 at q = (1/5, 0, 0), ×2, 10 cm⁻¹, 2.0 km/s, 130 ps, 3.9%; branch 3 at q = (0, 0, 1/9), ×2, 29 cm⁻¹, 4.7 km/s, 15 ps, 3.4%; branch 2 at q = (0, 1/13, 0), ×2, 14 cm⁻¹, 2.2 km/s, 61 ps, 3.3%; branch 4 at q = (1/5, 0, 1/9), ×4, 37 cm⁻¹, 4.5 km/s, 9.5 ps, 3.1%; branch 2 at q = (1/5, 1/13, 0), ×4, 20 cm⁻¹, 2.4 km/s, 27 ps, 2.8%; branch 3 at q = (1/5, 1/13, 0), ×4, 36 cm⁻¹, 4.1 km/s, 8.9 ps, 2.6%; branch 3 at q = (0, 1/13, 0), ×2, 31 cm⁻¹, 4.6 km/s, 9.7 ps, 2.3%. The modes nearest Γ also stand for the longer waves that the mesh misses, so their shares, and those of the lowest frequencies, depend on the mesh. The four-phonon rates are sampled at random, so the lifetime and share of a mode that is scattered mostly that way can be far off.", "It would be 43% higher without four-phonon scattering, the same with one isotope of each element, and the same by relaxation times, which treat every collision as resisting the flow. Tunnelling between modes gives 22% of it, or 0.24 W/(m K), which is left out of the shares of the heat above. Our own correction for the longest sound waves, which phono3py's mesh samples poorly, gives 12% of the conductivity. In grains of 100 nm, whose walls scatter every phonon, it is 0.86 W/(m K), or 81% as much. That includes 0.24 W/(m K) of tunnelling, which was calculated again with the walls' scattering added to the modes' widths. Of the heat in those grains, tunnelling aside, half is carried below 39 cm⁻¹ and nine tenths below 113, and the lowest three branches carry 63%. With tunnelling, the conductivity within such a grain is 0.75 W/(m K) along a, 1.05 along b and 0.76 along c. Tunnelling isn't calculated again for the mean values without four-phonon scattering and with one isotope of each element, but is held at 0.24 W/(m K).", "By the fitted force constants, the lowest optical mode at Γ is 35 cm⁻¹, moving the atoms mostly along b, with 53% of its kinetic energy on Ho, 29% on Cu and 17% on S; and the lowest mode of the waves that double the cell, at q = (1/2, 0, 0), is 24 cm⁻¹, moving the atoms mostly along b, with 56% of its kinetic energy on Ho, 24% on Cu and 20% on S (10% on S2). Under 40 cm⁻¹ the fit can be off by tens of cm⁻¹, and can hide a weak instability. A mode can be low because its atoms are heavy, so these shares needn't show which atom is held most loosely.", "At 600 K its phonons are strongly damped. Heat then also shifts their frequencies, which is left out, and can change the value by a third or more. The 4f levels of Ho, which scatter phonons and hold heat in a real crystal, are left out.", "A separate calculation of its harmonic spectrum, by frozen waves, found no imaginary mode at its own wavevectors."]}, "run_times": {"this_property": ["Drawing of randomly displaced supercells: 1 s on 4 vCPUs (AMD EPYC).", "Our DFT code, r²SCAN single point, 90 runs: from 12 s (64 atoms, 5 k-points) to 70 s (80 atoms, 16 k-points) on 16 vCPUs (AMD EPYC), summing to 40 min.", "Our DFT code, r²SCAN DFPT permittivity and Born charges with their ground state (16 atoms, 48 k-points, 384-point k-mesh for the field's response in a reduced basis): 3.8 min on 16 vCPUs (AMD EPYC).", "phono3py and FourPhonon, phonon Boltzmann transport with three-phonon scattering and randomly sampled four-phonon processes, after a fit of force constants to given forces (16 atoms, 585 three-phonon q-points): 5.5 min on 16 vCPUs (AMD EPYC).", "Together these used 13 vCPU-hours."]}}